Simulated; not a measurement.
{"formula": "Mg4CdTe5", "space_group": "P3m1", "property": "large polarons", "method": {"name": "r²SCAN+rVV10, by Fröhlich's model and Feynman's solution of it, from the band masses, the Born charges and the vibrations at Γ, with the response to a field in r²SCAN", "program": "dft", "known_error": "In our tests on six simple semiconductors and halides, the electrons' coupling lay within 20% of the value that follows from measurements in five (listed by Devreese, arXiv:cond-mat/0004497) and was half of it in CuCl (whose measured phonon we took from memory), and holes, edges of d or f bands and compounds of Pb, Bi or Po weren't tested."}, "notes": ["Spin–orbit coupling is left out. Where an edge is made of the levels of Te, other than s levels, it can change that carrier's mass severalfold, and the other values change with the mass.", "Masses are in electron masses, at the polar phonons' energy from each band edge, and α is the Fröhlich coupling. The model leaves out short-range forces, which can trap a carrier whatever its α.", "The remaining notes are on the crystal's structure and ground state.", "The gap in r²SCAN+rVV10 is typically 20 to 30% too narrow, by our tests.", "With spin–orbit coupling a gap in r²SCAN+rVV10 is usually too narrow, so it needn't be nearer the real one than the gap without."], "caution": "Some of these results are doubtful; see the notes after them.", "structure": {"cell": {"a": 4.57, "c": 37.234}, "sites": [["Mg", "1a", 0, 0, 0], ["Mg", "1a", 0, 0, 0.199], ["Mg", "1a", 0, 0, 0.3981], ["Mg", "1a", 0, 0, 0.5997], ["Mg", "1a", 0, 0, 0.8012], ["Mg", "1b", "1/3", "2/3", 0.0995], ["Mg", "1b", "1/3", "2/3", 0.2986], ["Mg", "1b", "1/3", "2/3", 0.9005], ["Cd", "1b", "1/3", "2/3", 0.498], ["Cd", "1b", "1/3", "2/3", 0.6995], ["Te", "1a", 0, 0, 0.124], ["Te", "1a", 0, 0, 0.323], ["Te", "1a", 0, 0, 0.5247], ["Te", "1a", 0, 0, 0.7261], ["Te", "1a", 0, 0, 0.925], ["Te", "1b", "1/3", "2/3", 0.0245], ["Te", "1b", "1/3", "2/3", 0.2235], ["Te", "1b", "1/3", "2/3", 0.4221], ["Te", "1b", "1/3", "2/3", 0.6236], ["Te", "1b", "1/3", "2/3", 0.8254]], "relaxed_in": "r²SCAN+rVV10", "starting_structure": "a calculated one from the Alexandria database"}, "values": {"electron_frohlich_coupling": 0.611, "electron_polaron_binding_meV": 19, "electron_polaron_mass_m_e": 0.26, "hole_frohlich_coupling": null, "hole_polaron_binding_meV": null, "hole_polaron_mass_m_e": null, "mean_longitudinal_polar_phonon_meV": 31}, "ground_state": {"method": "r²SCAN+rVV10", "program": "dft", "energy_above_hull_meV_per_atom": 1, "magnetic_order": "none"}, "notes_on_the_results": {"notes": ["ε∞ is 5.37 and ε₀ is 7.76, and 1/ε∞ − 1/ε₀, as a mean over directions, is 0.0574. The longitudinal polar modes that screen most lie between 19 and 36 meV.", "Electrons, at Γ: the conductivity mass is 0.23, and α uses ⟨√m⟩² = 0.25. Summed over the polar modes, α is 0.61, and with a mean phonon of 31 meV the length √(ħ/2mω) is 21.9 Å. The polaron is bound by 19.4 meV, and its mass is 0.26. With the band's anisotropy, the coupling adds to the polaron's mass, to first order, as α = 0.73 would in a round band. By direction and band, the masses run from about 0.16 to 1.4 or more, so one mass stands for them only roughly.", "Holes, at Γ: by our interpolation, one of their bands is flat, or curves the other way, in some direction, so no mass is given, and the model isn't applied.", "Each band within 0.12 eV of an edge is calculated out to 0.4 Å⁻¹ from it, and interpolated smoothly between the calculated directions. The conductivity mass is from the carriers' mean squared speed in those bands, by Boltzmann's weights. Their kT is set to two fifths of the phonons' energy, so that a parabolic band's current would be carried at that energy.", "For the coupling and the range of masses, a band is taken as a parabola in each direction, which understates α and the polaron's mass where it flattens further out. Where it doesn't reach the phonons' energy, the parabola is fitted where it comes nearest to that, and is rough. In the coupling, a split-off band counts by its Boltzmann factor at 300 K, or is left out if it's over 0.04 eV away and flat in some direction. A polaron's mass is the conductivity mass times the factor that Feynman's whole solution gives for the ellipsoid that best fits its band.", "The lowest vibration at Γ, at 14 cm⁻¹, is too near zero to tell whether the crystal would distort.", "The remaining notes are on the crystal's structure and ground state.", "The ground state's band edges weren't searched for again with spin–orbit coupling, so its gap with that may be too wide."]}, "run_times": {"this_property": ["r²SCAN+rVV10 finite-difference Γ-point phonons with their ground state (20 atoms, 36 k-points): 4.3 min on 16 vCPUs (AMD EPYC).", "r²SCAN DFPT permittivity and Born charges with their ground state (20 atoms, 36 k-points, further k-points of its own for the field's response): 4.5 min on 4 vCPUs (AMD EPYC 9R45).", "r²SCAN+rVV10 single point with band energies (20 atoms, 25 k-points, bands at 56 k-points): 4 s on one H100 GPU.", "r²SCAN+rVV10 single point with band energies (20 atoms, 25 k-points, bands at 169 k-points): 2.2 min on 16 vCPUs (Intel Xeon).", "Together these used 2.0 vCPU-hours and 4 s of an H100."]}}